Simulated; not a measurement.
{"material": "LaTe on GaP(110)", "family": "metallic compounds on III–V and II–VI semiconductors", "design": {"semiconductor": "GaP", "face": "(110)", "contact": "LaTe"}, "name": "LaTe on GaP(110)", "semiconductor": "GaP", "semiconductor_face": "(110)", "contact": "LaTe", "contact_structure": "relaxed from COD 4344351", "contact_space_group": "Fm-3m", "spin": "none, so any magnetic order is left out", "terminating_element": null, "segregated_element": null, "method": "Periodic cells of alternating semiconductor and contact, each with two interfaces and its own orientation of the contact, which takes the strain. The learned potential PET-MAD chose each cell's endings and arrangement. Our DFT code then relaxed all but the semiconductor's middle in r²SCAN (PAW, 480 eV). A barrier joins r²SCAN's Fermi level to the bulk's HSE06 band edges through the electrostatic potential in that middle, with spin–orbit coupling in the valence edge. It and the interface energy are means of the cell's two interfaces. The interface energy is against the bulk semiconductor and the strained contact, whose strain energy is the learned potential's, at the chemical potentials given, which are in the middle of any range that is left free, and against the pure element for any added atoms. That with no reservoir has each cell at the potentials that favour it least, of those that the two crystals allow. A relaxation has settled once its forces are under 0.12 eV/Å and the next step promises under 0.03 eV, or once they are under 0.35 eV/Å and two steps have gained under 0.03 eV.", "check_against_measurements": {"summary": "This method failed its comparison with measurements on such contacts. Against 47 published barriers of cleanly laid contacts on III–V crystals, nearly all pure metals and two on an antimony-covered face, it was 0.30 eV off (root mean square), and 0.19 eV too low on average. The difference between two contacts on one crystal was 0.22 eV off, which is worse than the 0.17 eV of predicting none, though the difference between two semiconductors under one metal did beat that. These compounds, the ordered alloys and interface energies are unchecked. So these values are this method's, and aren't known to be a real contact's.", "properties": {}}, "notes": ["every interface is clean and at 0 K; the search lets the outer 3 to 4 Å of each crystal mix, which for a reactive metal can take up most or all of the contact, as that may be only 11 Å thick", "the search is short and can miss the lowest arrangement, and the barriers have no image lowering or band bending", "the k-mesh is shifted to leave out the zone's centre, so states at a band's very edge aren't sampled; a negative barrier means that the Fermi level lies in the band, and its size is rough", "VASP supplied the band edges' small steps from the k-mesh to the true extrema, and the spin–orbit shift"], "caution": "Some of these results are doubtful; see the notes after them.", "electron_barrier_eV": 1.14, "hole_barrier_eV": 1.09, "hse06_band_gap_eV": 2.23, "interface_energy_J_per_m2": 0.45, "interface_energy_with_no_reservoir_J_per_m2": 1.12, "values_are": "means over the cells", "cells_without_a_result": 0, "barrier_standard_error_eV": 0.17, "barrier_standard_error_is": "from these cells' scatter", "chemical_potentials_against_the_elements_eV": {"Ga": -0.53, "P": -0.53, "La": -1.84, "Te": -1.84}, "cells": [{"contact_face": "(111)", "contact_strains_percent": [-3.1, -5.1], "area_angstrom2": 84.0, "formula": "Ga47La19P52Te15", "electron_barrier_eV": 1.29, "hole_barrier_eV": 0.94, "interface_energy_J_per_m2": 0.32, "k_mesh": [4, 4, 1], "largest_force_eV_per_angstrom": 0.074, "relaxation_settled": true, "thickest_mixed_layer_angstrom": 0.0, "contact_atoms": 34, "contact_atoms_over_3.6_angstrom_from_the_semiconductors": 23, "structure_from_the_learned_potential": {"lattice_angstrom": [[-7.707, 0.0, 0.0], [-3.854, -10.9, 0.0], [-3.962, -1.122, 38.114]], "species": ["Te", "Te", "Te", "Te", "Te", "La", "La", "La", "La", "La", "P", "P", "P", "Ga", "Ga", "P", "P", "P", "Ga", "Ga", "P", "Ga", "P", "Ga", "Ga", "Ga", "Ga", "Ga", "P", "P", "P", "P", "Ga", "P", "Ga", "P", "Ga", "P", "Ga", "P", "Ga", "P", "Ga", "P", "Ga", "P", "Ga", "P", "Ga", "P", "Ga", "P", "Ga", "P", "Ga", "P", "Ga", "P", "Ga", "P", "Ga", "P", "Ga", "P", "Ga", "P", "Ga", "P", "Ga", "P", "Ga", "P", "Ga", "P", "Ga", "P", "Ga", "P", "Ga", "P", "Ga", "P", "Ga", "P", "Ga", "P", "Ga", "P", "P", "P", "P", "P", "Ga", "Ga", "Ga", "Ga", "Ga", "Ga", "Ga", "Ga", "P", "P", "P", "P", "P", "Ga", "P", "P", "P", "La", "La", "La", "La", "Te", "Te", "Te", "Te", "Te", "La", "La", "La", "La", "La", "Te", "Te", "Te", "Te", "Te", "La", "La", "La", "La", "La"], "cartesian_positions_angstrom": [[-4.353, -9.216, -15.531], [-8.534, -7.113, -15.491], [-4.665, -0.479, -15.328], [-8.275, -2.794, -15.29], [-4.449, -4.666, -15.332], [-5.81, -7.028, -13.847], [-1.952, -0.389, -13.641], [-1.961, -5.224, -13.046], [-5.754, -2.749, -12.623], [-9.558, -9.235, -12.354], [-3.856, -6.958, -11.718], [-7.679, -6.831, -11.69], [-7.697, -0.935, -11.636], [-1.999, -2.488, -11.557], [-5.835, -8.681, -11.522], [-3.899, -0.902, -11.558], [-5.757, -4.033, -9.874], [-1.924, -4.087, -9.755], [-3.9, -5.493, -9.768], [-7.631, -5.453, -9.73], [-9.628, -9.463, -9.542], [-7.661, 0.05, -9.488], [-5.774, -9.553, -9.4], [-3.888, 0.063, -9.421], [-5.77, -2.823, -7.812], [-1.922, -2.753, -7.73], [-9.633, -8.099, -7.67], [-5.774, -8.073, -7.622], [-3.844, -6.74, -7.735], [-7.71, -6.74, -7.728], [-7.682, -1.436, -7.695], [-3.865, -1.438, -7.658], [-7.7, -5.434, -5.775], [-9.633, -9.524, -5.781], [-3.854, -5.43, -5.779], [-5.775, -9.537, -5.767], [-3.857, -0.004, -5.774], [-5.779, -4.085, -5.798], [0.012, -0.013, -5.79], [-1.922, -4.088, -5.78], [-5.781, -2.725, -3.854], [-7.708, -6.812, -3.854], [-1.927, -2.725, -3.854], [-3.854, -6.812, -3.854], [-5.781, -8.175, -3.854], [-3.854, -1.362, -3.854], [-9.634, -8.175, -3.854], [-7.708, -1.362, -3.854], [-3.854, 0.0, -1.927], [-5.781, -4.088, -1.927], [0.0, 0.0, -1.927], [-1.927, -4.088, -1.927], [-3.854, -5.45, -1.927], [-5.781, -9.538, -1.927], [-7.708, -5.45, -1.927], [-9.634, -9.538, -1.927], [-5.781, -8.175, 0.0], [-3.854, -1.362, 0.0], [-9.634, -8.175, 0.0], [-7.708, -1.362, 0.0], [-1.927, -2.725, 0.0], [-3.854, -6.812, 0.0], [-5.781, -2.725, 0.0], [-7.708, -6.812, 0.0], [-3.854, -5.45, 1.927], [-5.781, -9.538, 1.927], [-7.708, -5.45, 1.927], [-9.634, -9.538, 1.927], [-7.708, 0.0, 1.927], [-1.927, -4.088, 1.927], [-3.854, 0.0, 1.927], [-5.781, -4.088, 1.927], [-1.927, -2.725, 3.854], [-3.854, -6.812, 3.854], [-5.781, -2.725, 3.854], [-7.708, -6.812, 3.854], [-9.634, -8.175, 3.854], [-7.708, -1.362, 3.854], [-5.781, -8.175, 3.854], [-3.854, -1.362, 3.854], [-7.702, -0.012, 5.779], [-1.922, -4.094, 5.769], [-3.882, 0.005, 5.768], [-5.77, -4.094, 5.808], [-7.704, -5.46, 5.795], [-9.649, -9.53, 5.771], [-3.843, -5.441, 5.75], [-5.793, -9.554, 5.796], [-3.867, -6.848, 7.653], [-7.71, -1.421, 7.685], [-3.842, -1.321, 7.717], [-7.728, -6.807, 7.749], [-1.968, -2.721, 7.675], [-5.806, -8.162, 7.694], [-5.762, -2.724, 7.728], [-9.631, -8.204, 7.712], [-3.885, -5.394, 9.428], [-7.595, -0.072, 9.576], [-7.956, -5.434, 9.655], [-3.86, 0.043, 9.654], [-2.068, -3.977, 9.639], [-9.604, -9.511, 9.633], [-5.588, -9.485, 9.681], [-5.873, -4.166, 9.794], [-4.77, -8.078, 11.216], [-5.794, -2.4, 11.405], [-7.78, -1.334, 11.595], [-3.927, -1.138, 11.693], [-8.564, -6.219, 11.773], [-9.747, -8.698, 12.394], [-1.927, -3.52, 12.545], [-5.967, -5.9, 12.616], [-5.756, -10.397, 12.787], [-3.298, -5.994, 14.663], [-7.196, -8.181, 14.742], [-7.13, -3.756, 14.827], [-10.997, -10.318, 14.977], [-3.2, -1.633, 15.015], [-4.656, -8.08, 16.801], [-8.471, -6.0, 16.769], [-4.558, -3.84, 16.788], [-0.665, -1.634, 16.894], [-8.408, -10.317, 16.836], [-5.916, -5.916, 18.763], [-1.987, -3.848, 18.782], [-5.815, -1.621, 18.758], [-5.876, -10.317, 18.796], [-9.806, -8.164, 18.729], [-11.03, -10.375, 20.717], [-7.258, -8.067, 20.635], [-3.352, -6.001, 20.712], [-7.117, -3.728, 20.763], [-3.314, -1.694, 20.697]]}, "structure_relaxed_in_r2scan": {"lattice_angstrom": [[-7.707, 0.0, 0.0], [-3.854, -10.9, 0.0], [-4.021, -1.081, 38.234]], "species": ["Te", "Te", "Te", "Te", "Te", "La", "La", "La", "La", "La", "P", "P", "P", "Ga", "Ga", "P", "P", "P", "Ga", "Ga", "P", "Ga", "P", "Ga", "Ga", "Ga", "Ga", "Ga", "P", "P", "P", "P", "Ga", "P", "Ga", "P", "Ga", "P", "Ga", "P", "Ga", "P", "Ga", "P", "Ga", "P", "Ga", "P", "Ga", "P", "Ga", "P", "Ga", "P", "Ga", "P", "Ga", "P", "Ga", "P", "Ga", "P", "Ga", "P", "Ga", "P", "Ga", "P", "Ga", "P", "Ga", "P", "Ga", "P", "Ga", "P", "Ga", "P", "Ga", "P", "Ga", "P", "Ga", "P", "Ga", "P", "Ga", "P", "P", "P", "P", "P", "Ga", "Ga", "Ga", "Ga", "Ga", "Ga", "Ga", "Ga", "P", "P", "P", "P", "P", "Ga", "P", "P", "P", "La", "La", "La", "La", "Te", "Te", "Te", "Te", "Te", "La", "La", "La", "La", "La", "Te", "Te", "Te", "Te", "Te", "La", "La", "La", "La", "La"], "cartesian_positions_angstrom": [[-4.295, -9.221, -15.533], [-8.53, -7.131, -15.524], [-4.602, -0.487, -15.399], [-8.214, -2.82, -15.32], [-4.407, -4.658, -15.377], [-5.82, -7.005, -13.896], [-1.932, -0.409, -13.667], [-1.961, -5.257, -13.073], [-5.657, -2.782, -12.589], [-9.581, -9.279, -12.31], [-3.869, -6.967, -11.723], [-7.695, -6.865, -11.694], [-7.7, -1.029, -11.64], [-2.077, -2.54, -11.585], [-5.842, -8.65, -11.54], [-3.895, -0.844, -11.571], [-5.762, -4.05, -9.862], [-1.942, -4.091, -9.749], [-3.9, -5.509, -9.769], [-7.652, -5.464, -9.749], [-9.657, -9.445, -9.516], [-7.671, 0.026, -9.524], [-5.776, -9.558, -9.427], [-3.91, 0.09, -9.429], [-5.777, -2.816, -7.806], [-1.93, -2.759, -7.736], [-9.648, -8.09, -7.644], [-5.779, -8.087, -7.635], [-3.856, -6.741, -7.728], [-7.716, -6.746, -7.735], [-7.691, -1.434, -7.705], [-3.873, -1.43, -7.674], [-7.706, -5.434, -5.776], [-9.637, -9.532, -5.778], [-3.861, -5.425, -5.773], [-5.78, -9.537, -5.774], [-3.859, -0.007, -5.776], [-5.786, -4.08, -5.799], [0.004, -0.015, -5.79], [-1.928, -4.086, -5.784], [-5.781, -2.725, -3.854], [-7.708, -6.812, -3.854], [-1.927, -2.725, -3.854], [-3.854, -6.812, -3.854], [-5.781, -8.175, -3.854], [-3.854, -1.362, -3.854], [-9.634, -8.175, -3.854], [-7.708, -1.362, -3.854], [-3.854, 0.0, -1.927], [-5.781, -4.088, -1.927], [0.0, 0.0, -1.927], [-1.927, -4.088, -1.927], [-3.854, -5.45, -1.927], [-5.781, -9.538, -1.927], [-7.708, -5.45, -1.927], [-9.634, -9.538, -1.927], [-5.781, -8.175, 0.0], [-3.854, -1.362, 0.0], [-9.634, -8.175, 0.0], [-7.708, -1.362, 0.0], [-1.927, -2.725, 0.0], [-3.854, -6.812, 0.0], [-5.781, -2.725, 0.0], [-7.708, -6.812, 0.0], [-3.854, -5.45, 1.927], [-5.781, -9.538, 1.927], [-7.708, -5.45, 1.927], [-9.634, -9.538, 1.927], [-7.708, 0.0, 1.927], [-1.927, -4.088, 1.927], [-3.854, 0.0, 1.927], [-5.781, -4.088, 1.927], [-1.927, -2.725, 3.854], [-3.854, -6.812, 3.854], [-5.781, -2.725, 3.854], [-7.708, -6.812, 3.854], [-9.634, -8.175, 3.854], [-7.708, -1.362, 3.854], [-5.781, -8.175, 3.854], [-3.854, -1.362, 3.854], [-7.704, -0.024, 5.799], [-1.919, -4.089, 5.77], [-3.879, -0.004, 5.776], [-5.774, -4.075, 5.801], [-7.698, -5.458, 5.803], [-9.646, -9.543, 5.763], [-3.852, -5.422, 5.74], [-5.792, -9.567, 5.779], [-3.86, -6.86, 7.608], [-7.714, -1.421, 7.717], [-3.839, -1.312, 7.729], [-7.717, -6.826, 7.747], [-1.977, -2.718, 7.683], [-5.786, -8.176, 7.672], [-5.761, -2.735, 7.763], [-9.628, -8.2, 7.69], [-3.948, -5.409, 9.382], [-7.581, -0.134, 9.678], [-7.901, -5.408, 9.642], [-3.836, 0.069, 9.672], [-2.083, -4.023, 9.611], [-9.609, -9.517, 9.6], [-5.527, -9.443, 9.683], [-5.861, -4.11, 9.751], [-4.729, -7.996, 11.174], [-5.615, -2.672, 11.9], [-7.662, -1.387, 11.708], [-3.96, -0.966, 11.723], [-8.57, -6.133, 11.793], [-9.685, -8.692, 12.321], [-2.061, -3.415, 12.471], [-5.955, -5.744, 12.586], [-5.678, -10.374, 12.709], [-3.302, -5.95, 14.751], [-7.159, -8.15, 14.784], [-7.199, -3.723, 14.951], [-10.968, -10.28, 14.994], [-3.204, -1.569, 15.041], [-4.632, -8.073, 16.831], [-8.465, -5.976, 16.805], [-4.56, -3.777, 16.838], [-0.672, -1.59, 16.937], [-8.403, -10.285, 16.89], [-5.914, -5.895, 18.793], [-1.999, -3.814, 18.833], [-5.831, -1.584, 18.816], [-5.889, -10.289, 18.853], [-9.816, -8.128, 18.775], [-11.036, -10.336, 20.774], [-7.288, -8.039, 20.686], [-3.358, -5.986, 20.777], [-7.126, -3.711, 20.805], [-3.335, -1.658, 20.767]]}}, {"contact_face": "(110)", "contact_strains_percent": [2.8, 2.8], "area_angstrom2": 63.0, "formula": "Ga38La12P42Te10", "electron_barrier_eV": 0.8, "hole_barrier_eV": 1.44, "interface_energy_J_per_m2": 0.49, "k_mesh": [4, 4, 1], "largest_force_eV_per_angstrom": 0.088, "relaxation_settled": true, "thickest_mixed_layer_angstrom": 0.4, "contact_atoms": 22, "contact_atoms_over_3.6_angstrom_from_the_semiconductors": 12, "structure_from_the_learned_potential": {"lattice_angstrom": [[3.854, 5.45, 0.0], [-7.707, 5.45, 0.0], [1.869, 1.308, 38.667]], "species": ["Te", "Te", "La", "La", "P", "Te", "La", "La", "P", "Ga", "P", "P", "P", "Ga", "Ga", "P", "Ga", "P", "P", "Ga", "P", "Ga", "Ga", "Ga", "Ga", "Ga", "P", "P", "P", "Ga", "P", "Ga", "P", "Ga", "P", "Ga", "P", "Ga", "P", "Ga", "P", "Ga", "P", "Ga", "P", "Ga", "P", "Ga", "P", "Ga", "P", "Ga", "P", "Ga", "P", "Ga", "P", "Ga", "P", "Ga", "P", "Ga", "P", "Ga", "P", "Ga", "P", "Ga", "P", "Ga", "P", "P", "P", "P", "Ga", "Ga", "Ga", "Ga", "Ga", "P", "Ga", "P", "P", "P", "Ga", "P", "La", "La", "Te", "P", "La", "La", "Te", "Te", "La", "La", "Te", "Te", "La", "La", "Te", "Te"], "cartesian_positions_angstrom": [[-5.521, 7.129, -16.992], [-1.64, 4.572, -16.996], [-3.716, 9.963, -17.064], [0.392, 7.222, -16.581], [2.412, 5.76, -14.899], [-2.145, 8.385, -14.731], [0.332, 3.229, -14.586], [-3.627, 5.247, -14.412], [-2.322, 2.101, -13.873], [-3.468, 10.636, -13.447], [-5.678, 6.81, -13.326], [-0.01, 4.163, -11.738], [-3.784, 4.195, -11.639], [-1.912, 2.76, -11.55], [-5.887, 8.154, -11.416], [-3.907, 9.502, -11.467], [-1.852, 8.468, -11.2], [1.925, 6.796, -9.679], [-1.883, 6.787, -9.634], [0.037, 5.399, -9.713], [-5.78, 6.802, -9.543], [-3.843, 5.473, -9.634], [-3.858, 10.928, -9.562], [-1.923, 2.718, -7.729], [-1.907, 8.184, -7.677], [-5.784, 8.185, -7.647], [-0.001, 4.088, -7.743], [-3.837, 4.098, -7.718], [-3.849, 9.527, -7.682], [-3.847, 5.45, -5.774], [-1.918, 6.806, -5.779], [-7.706, 5.456, -5.763], [-5.778, 6.804, -5.758], [0.005, 5.443, -5.792], [-1.926, 1.363, -5.797], [-1.927, 8.175, -3.854], [-3.854, 4.088, -3.854], [-5.781, 8.175, -3.854], [-3.854, 9.538, -3.854], [-1.927, 2.725, -3.854], [0.0, 4.088, -3.854], [-3.854, 5.45, -1.927], [-1.927, 6.812, -1.927], [-7.708, 5.45, -1.927], [-5.781, 6.812, -1.927], [0.0, 5.45, -1.927], [-1.927, 1.362, -1.927], [-1.927, 8.175, 0.0], [-3.854, 4.088, 0.0], [-5.781, 8.175, 0.0], [-3.854, 9.538, 0.0], [-1.927, 2.725, 0.0], [0.0, 4.088, 0.0], [-3.854, 5.45, 1.927], [-1.927, 6.812, 1.927], [-7.708, 5.45, 1.927], [-5.781, 6.812, 1.927], [0.0, 5.45, 1.927], [-1.927, 1.362, 1.927], [-1.927, 8.175, 3.854], [-3.854, 4.088, 3.854], [-5.781, 8.175, 3.854], [-3.854, 9.538, 3.854], [-1.927, 2.725, 3.854], [0.0, 4.088, 3.854], [-3.871, 5.465, 5.738], [-1.932, 6.798, 5.767], [-7.713, 5.436, 5.795], [-5.796, 6.813, 5.806], [0.012, 5.457, 5.758], [-1.918, 1.369, 5.794], [-3.871, 4.071, 7.625], [0.026, 4.058, 7.709], [-3.876, 9.518, 7.749], [-1.951, 8.201, 7.645], [-1.932, 2.741, 7.713], [-5.763, 8.118, 7.78], [0.057, 5.741, 9.273], [-3.977, 5.414, 9.501], [-2.002, 6.767, 9.544], [-3.863, 10.928, 9.624], [1.977, 6.916, 9.723], [-5.809, 6.876, 9.803], [-3.784, 4.07, 11.412], [-1.58, 7.902, 11.526], [-4.291, 10.269, 11.943], [-1.729, 2.512, 12.507], [-5.49, 5.956, 12.639], [-0.258, 5.651, 12.81], [-3.408, 8.472, 12.974], [2.273, 4.483, 14.644], [-1.816, 7.233, 15.152], [0.282, 1.8, 15.092], [-3.672, 4.427, 15.065], [-5.532, 5.781, 17.393], [-1.779, 3.161, 17.287], [0.299, 5.782, 17.168], [-3.767, 8.626, 17.205], [2.13, 4.398, 19.478], [-1.77, 7.204, 19.356], [-3.57, 4.394, 19.629], [0.073, 1.778, 19.507]]}, "structure_relaxed_in_r2scan": {"lattice_angstrom": [[3.854, 5.45, 0.0], [-7.707, 5.45, 0.0], [1.86, 1.335, 38.583]], "species": ["Te", "Te", "La", "La", "P", "Te", "La", "La", "P", "Ga", "P", "P", "P", "Ga", "Ga", "P", "Ga", "P", "P", "Ga", "P", "Ga", "Ga", "Ga", "Ga", "Ga", "P", "P", "P", "Ga", "P", "Ga", "P", "Ga", "P", "Ga", "P", "Ga", "P", "Ga", "P", "Ga", "P", "Ga", "P", "Ga", "P", "Ga", "P", "Ga", "P", "Ga", "P", "Ga", "P", "Ga", "P", "Ga", "P", "Ga", "P", "Ga", "P", "Ga", "P", "Ga", "P", "Ga", "P", "Ga", "P", "P", "P", "P", "Ga", "Ga", "Ga", "Ga", "Ga", "P", "Ga", "P", "P", "P", "Ga", "P", "La", "La", "Te", "P", "La", "La", "Te", "Te", "La", "La", "Te", "Te", "La", "La", "Te", "Te"], "cartesian_positions_angstrom": [[-5.499, 7.12, -16.96], [-1.609, 4.549, -16.95], [-3.688, 9.928, -16.936], [0.355, 7.243, -16.623], [2.425, 5.803, -14.843], [-2.107, 8.288, -14.497], [0.31, 3.165, -14.597], [-3.647, 5.274, -14.458], [-2.368, 2.081, -13.853], [-3.482, 10.682, -13.393], [-5.663, 6.815, -13.281], [-0.019, 4.16, -11.741], [-3.782, 4.22, -11.657], [-1.927, 2.766, -11.558], [-5.882, 8.178, -11.412], [-3.907, 9.52, -11.436], [-1.855, 8.393, -11.422], [1.913, 6.8, -9.669], [-1.894, 6.808, -9.681], [0.012, 5.405, -9.731], [-5.783, 6.809, -9.538], [-3.842, 5.474, -9.672], [-3.865, 10.932, -9.56], [-1.935, 2.721, -7.735], [-1.909, 8.183, -7.727], [-5.79, 8.186, -7.652], [-0.009, 4.093, -7.747], [-3.842, 4.11, -7.734], [-3.853, 9.53, -7.678], [-3.848, 5.448, -5.786], [-1.922, 6.819, -5.794], [-7.709, 5.454, -5.767], [-5.78, 6.807, -5.755], [-0.004, 5.444, -5.799], [-1.931, 1.367, -5.793], [-1.927, 8.175, -3.854], [-3.854, 4.088, -3.854], [-5.781, 8.175, -3.854], [-3.854, 9.538, -3.854], [-1.927, 2.725, -3.854], [0.0, 4.088, -3.854], [-3.854, 5.45, -1.927], [-1.927, 6.812, -1.927], [-7.708, 5.45, -1.927], [-5.781, 6.812, -1.927], [0.0, 5.45, -1.927], [-1.927, 1.362, -1.927], [-1.927, 8.175, 0.0], [-3.854, 4.088, 0.0], [-5.781, 8.175, 0.0], [-3.854, 9.538, 0.0], [-1.927, 2.725, 0.0], [0.0, 4.088, 0.0], [-3.854, 5.45, 1.927], [-1.927, 6.812, 1.927], [-7.708, 5.45, 1.927], [-5.781, 6.812, 1.927], [0.0, 5.45, 1.927], [-1.927, 1.362, 1.927], [-1.927, 8.175, 3.854], [-3.854, 4.088, 3.854], [-5.781, 8.175, 3.854], [-3.854, 9.538, 3.854], [-1.927, 2.725, 3.854], [0.0, 4.088, 3.854], [-3.875, 5.468, 5.741], [-1.933, 6.802, 5.759], [-7.721, 5.444, 5.8], [-5.799, 6.824, 5.81], [0.01, 5.452, 5.791], [-1.924, 1.381, 5.802], [-3.871, 4.077, 7.615], [0.02, 4.082, 7.751], [-3.88, 9.527, 7.742], [-1.953, 8.203, 7.642], [-1.927, 2.744, 7.743], [-5.781, 8.13, 7.798], [0.057, 5.668, 9.491], [-3.974, 5.441, 9.488], [-2.001, 6.785, 9.514], [-3.875, 10.945, 9.634], [1.979, 6.949, 9.737], [-5.812, 6.883, 9.807], [-3.778, 4.075, 11.357], [-1.596, 7.94, 11.479], [-4.324, 10.262, 11.933], [-1.768, 2.544, 12.558], [-5.505, 5.89, 12.661], [-0.213, 5.551, 12.58], [-3.407, 8.508, 12.918], [2.248, 4.513, 14.7], [-1.794, 7.182, 15.02], [0.302, 1.809, 15.052], [-3.646, 4.409, 15.014], [-5.51, 5.801, 17.352], [-1.749, 3.148, 17.291], [0.288, 5.795, 17.081], [-3.688, 8.601, 17.154], [2.152, 4.467, 19.378], [-1.705, 7.167, 19.304], [-3.601, 4.405, 19.606], [0.165, 1.808, 19.492]]}}, {"contact_face": "(110)", "contact_strains_percent": [-3.1, -3.1], "area_angstrom2": 84.0, "formula": "Ga53La20P56Te19", "electron_barrier_eV": 1.34, "hole_barrier_eV": 0.9, "interface_energy_J_per_m2": 0.54, "rough_electron_barriers_at_the_semiconductors_upper_and_lower_faces_from_the_field_in_its_middle_eV": [1.2, 1.48], "k_mesh": [4, 4, 1], "largest_force_eV_per_angstrom": 0.117, "relaxation_settled": true, "thickest_mixed_layer_angstrom": 0.0, "contact_atoms": 39, "contact_atoms_over_3.6_angstrom_from_the_semiconductors": 30, "structure_from_the_learned_potential": {"lattice_angstrom": [[7.707, 0.0, 0.0], [0.0, 10.9, 0.0], [1.24, 2.575, 43.592]], "species": ["Te", "Te", "Te", "La", "La", "La", "Te", "Te", "Te", "La", "Te", "La", "La", "La", "Ga", "P", "P", "P", "Ga", "P", "Ga", "P", "Ga", "Ga", "P", "P", "P", "Ga", "Ga", "Ga", "Ga", "Ga", "Ga", "P", "P", "P", "P", "Ga", "P", "Ga", "P", "Ga", "P", "Ga", "P", "Ga", "P", "Ga", "P", "Ga", "P", "Ga", "P", "Ga", "P", "Ga", "P", "Ga", "P", "Ga", "P", "Ga", "P", "Ga", "P", "Ga", "P", "Ga", "P", "Ga", "P", "Ga", "P", "Ga", "P", "Ga", "P", "Ga", "P", "Ga", "P", "Ga", "P", "Ga", "P", "Ga", "P", "Ga", "P", "Ga", "P", "Ga", "P", "P", "P", "P", "P", "Ga", "Ga", "Ga", "Ga", "Ga", "Ga", "P", "Ga", "Ga", "P", "P", "P", "P", "P", "Ga", "Ga", "Ga", "P", "Ga", "P", "Ga", "P", "P", "P", "P", "Ga", "La", "La", "La", "La", "Te", "Te", "Te", "La", "La", "La", "Te", "Te", "Te", "La", "La", "La", "Te", "Te", "Te", "La", "La", "La", "Te", "Te", "Te"], "cartesian_positions_angstrom": [[3.874, 2.099, -17.644], [6.424, 9.409, -17.407], [1.234, 5.666, -17.214], [3.821, 7.542, -17.463], [1.338, 0.276, -17.441], [6.307, 3.801, -16.726], [2.784, 9.455, -15.286], [5.131, 6.174, -14.965], [0.49, 2.01, -14.955], [5.838, 10.311, -14.211], [4.652, 2.282, -13.976], [2.278, 4.689, -13.872], [2.137, 0.33, -12.713], [6.276, 6.981, -12.048], [2.022, 7.72, -12.018], [7.689, 9.541, -11.937], [4.056, 9.298, -11.831], [7.7, 4.347, -11.643], [5.698, 3.041, -11.535], [3.874, 4.53, -11.436], [1.987, 3.062, -11.34], [5.782, 1.381, -9.81], [7.67, 10.833, -9.866], [3.988, 10.701, -9.841], [1.989, 1.284, -9.722], [1.869, 6.933, -9.638], [5.779, 6.81, -9.362], [7.733, 5.47, -9.476], [3.782, 5.606, -9.397], [5.776, 2.673, -7.769], [1.955, 2.647, -7.696], [1.906, 8.243, -7.723], [5.811, 8.257, -7.591], [0.001, 9.63, -7.778], [3.864, 9.572, -7.749], [0.026, 3.994, -7.688], [3.844, 4.038, -7.669], [-0.005, 0.01, -5.793], [5.792, 6.809, -5.744], [0.015, 5.44, -5.784], [5.778, 1.363, -5.797], [3.863, -0.003, -5.792], [1.926, 6.833, -5.805], [3.852, 5.452, -5.768], [1.932, 1.331, -5.76], [1.927, 2.725, -3.854], [0.0, 9.538, -3.854], [1.927, 8.175, -3.854], [0.0, 4.088, -3.854], [5.781, 2.725, -3.854], [3.854, 9.538, -3.854], [5.781, 8.175, -3.854], [3.854, 4.088, -3.854], [3.854, 5.45, -1.927], [1.927, 1.362, -1.927], [3.854, 0.0, -1.927], [1.927, 6.812, -1.927], [0.0, 5.45, -1.927], [5.781, 1.362, -1.927], [0.0, 0.0, -1.927], [5.781, 6.812, -1.927], [5.781, 8.175, 0.0], [3.854, 4.088, 0.0], [5.781, 2.725, 0.0], [3.854, 9.538, 0.0], [1.927, 8.175, 0.0], [0.0, 4.088, 0.0], [1.927, 2.725, 0.0], [0.0, 9.538, 0.0], [0.0, 0.0, 1.927], [5.781, 6.812, 1.927], [0.0, 5.45, 1.927], [5.781, 1.362, 1.927], [3.854, 0.0, 1.927], [1.927, 6.812, 1.927], [3.854, 5.45, 1.927], [1.927, 1.362, 1.927], [1.927, 2.725, 3.854], [0.0, 9.538, 3.854], [1.927, 8.175, 3.854], [0.0, 4.088, 3.854], [5.781, 2.725, 3.854], [3.854, 9.538, 3.854], [5.781, 8.175, 3.854], [3.854, 4.088, 3.854], [3.856, 5.457, 5.78], [1.924, 1.374, 5.797], [3.848, 0.002, 5.764], [1.92, 6.798, 5.768], [-0.01, 5.448, 5.791], [5.777, 1.358, 5.777], [0.001, 0.0, 5.77], [5.78, 6.817, 5.797], [3.843, 9.493, 7.651], [0.002, 9.522, 7.676], [3.857, 4.111, 7.71], [7.687, 4.095, 7.734], [5.766, 2.74, 7.692], [1.926, 2.767, 7.72], [1.908, 8.133, 7.707], [5.79, 8.147, 7.76], [3.82, 10.933, 9.487], [0.013, 10.951, 9.537], [5.765, 1.353, 9.584], [3.871, 5.397, 9.697], [7.681, 5.395, 9.717], [1.924, 1.414, 9.642], [1.916, 6.728, 9.625], [5.777, 6.802, 9.742], [3.767, 9.497, 11.337], [0.028, 9.683, 11.447], [1.78, 8.15, 11.465], [5.766, 2.645, 11.547], [5.832, 8.352, 11.568], [3.89, 4.081, 11.657], [1.957, 2.74, 11.628], [7.675, 4.062, 11.731], [3.805, 0.231, 12.893], [5.778, 1.16, 13.559], [1.717, 7.229, 13.628], [2.071, 1.435, 13.804], [5.786, 7.935, 13.909], [7.368, 6.127, 13.977], [4.105, 5.775, 14.076], [0.351, 9.753, 14.3], [7.514, 3.125, 14.531], [4.081, 1.034, 16.026], [4.91, 4.173, 16.734], [2.89, 8.836, 16.725], [7.316, 0.826, 16.935], [3.776, 6.544, 18.827], [1.231, 10.072, 19.106], [6.406, 2.837, 19.248], [1.24, 4.678, 19.095], [3.77, 1.068, 19.331], [6.371, 8.254, 19.193], [5.131, 10.044, 21.59], [7.666, 6.454, 21.496], [2.44, 2.936, 21.579], [7.711, 0.944, 21.511], [2.537, 8.258, 21.409], [5.003, 4.768, 21.412], [1.272, 10.079, 23.894], [3.766, 6.566, 23.839], [6.396, 2.848, 23.716], [3.809, 1.043, 23.789], [6.473, 8.172, 23.985], [1.158, 4.795, 23.999]]}, "structure_relaxed_in_r2scan": {"lattice_angstrom": [[7.707, 0.0, 0.0], [0.0, 10.9, 0.0], [1.231, 2.602, 43.62]], "species": ["Te", "Te", "Te", "La", "La", "La", "Te", "Te", "Te", "La", "Te", "La", "La", "La", "Ga", "P", "P", "P", "Ga", "P", "Ga", "P", "Ga", "Ga", "P", "P", "P", "Ga", "Ga", "Ga", "Ga", "Ga", "Ga", "P", "P", "P", "P", "Ga", "P", "Ga", "P", "Ga", "P", "Ga", "P", "Ga", "P", "Ga", "P", "Ga", "P", "Ga", "P", "Ga", "P", "Ga", "P", "Ga", "P", "Ga", "P", "Ga", "P", "Ga", "P", "Ga", "P", "Ga", "P", "Ga", "P", "Ga", "P", "Ga", "P", "Ga", "P", "Ga", "P", "Ga", "P", "Ga", "P", "Ga", "P", "Ga", "P", "Ga", "P", "Ga", "P", "Ga", "P", "P", "P", "P", "P", "Ga", "Ga", "Ga", "Ga", "Ga", "Ga", "P", "Ga", "Ga", "P", "P", "P", "P", "P", "Ga", "Ga", "Ga", "P", "Ga", "P", "Ga", "P", "P", "P", "P", "Ga", "La", "La", "La", "La", "Te", "Te", "Te", "La", "La", "La", "Te", "Te", "Te", "La", "La", "La", "Te", "Te", "Te", "La", "La", "La", "Te", "Te", "Te"], "cartesian_positions_angstrom": [[3.866, 2.083, -17.647], [6.425, 9.393, -17.398], [1.239, 5.64, -17.24], [3.828, 7.541, -17.487], [1.342, 0.251, -17.446], [6.31, 3.776, -16.73], [2.746, 9.394, -15.273], [5.155, 6.155, -14.982], [0.525, 2.026, -14.986], [5.798, 10.27, -14.168], [4.672, 2.256, -13.963], [2.258, 4.722, -13.858], [2.139, 0.359, -12.761], [6.223, 6.966, -12.03], [2.009, 7.765, -12.005], [7.711, 9.514, -11.92], [4.045, 9.288, -11.812], [7.7, 4.374, -11.617], [5.71, 3.053, -11.527], [3.889, 4.537, -11.445], [1.984, 3.021, -11.458], [5.785, 1.376, -9.804], [7.676, 10.831, -9.877], [3.976, 10.716, -9.844], [1.983, 1.296, -9.749], [1.87, 6.936, -9.636], [5.775, 6.818, -9.329], [7.727, 5.477, -9.482], [3.785, 5.608, -9.41], [5.769, 2.677, -7.777], [1.946, 2.641, -7.73], [1.903, 8.24, -7.723], [5.809, 8.277, -7.584], [0.003, 9.636, -7.77], [3.858, 9.58, -7.744], [0.018, 3.998, -7.69], [3.835, 4.037, -7.675], [-0.003, 0.02, -5.794], [5.79, 6.809, -5.743], [0.013, 5.437, -5.791], [5.776, 1.369, -5.795], [3.856, 0.007, -5.795], [1.924, 6.832, -5.8], [3.847, 5.448, -5.778], [1.93, 1.348, -5.767], [1.927, 2.725, -3.854], [0.0, 9.538, -3.854], [1.927, 8.175, -3.854], [0.0, 4.088, -3.854], [5.781, 2.725, -3.854], [3.854, 9.538, -3.854], [5.781, 8.175, -3.854], [3.854, 4.088, -3.854], [3.854, 5.45, -1.927], [1.927, 1.362, -1.927], [3.854, 0.0, -1.927], [1.927, 6.812, -1.927], [0.0, 5.45, -1.927], [5.781, 1.362, -1.927], [0.0, 0.0, -1.927], [5.781, 6.812, -1.927], [5.781, 8.175, 0.0], [3.854, 4.088, 0.0], [5.781, 2.725, 0.0], [3.854, 9.538, 0.0], [1.927, 8.175, 0.0], [0.0, 4.088, 0.0], [1.927, 2.725, 0.0], [0.0, 9.538, 0.0], [0.0, 0.0, 1.927], [5.781, 6.812, 1.927], [0.0, 5.45, 1.927], [5.781, 1.362, 1.927], [3.854, 0.0, 1.927], [1.927, 6.812, 1.927], [3.854, 5.45, 1.927], [1.927, 1.362, 1.927], [1.927, 2.725, 3.854], [0.0, 9.538, 3.854], [1.927, 8.175, 3.854], [0.0, 4.088, 3.854], [5.781, 2.725, 3.854], [3.854, 9.538, 3.854], [5.781, 8.175, 3.854], [3.854, 4.088, 3.854], [3.857, 5.455, 5.78], [1.924, 1.371, 5.799], [3.848, -0.002, 5.764], [1.921, 6.798, 5.77], [-0.01, 5.446, 5.79], [5.779, 1.357, 5.78], [0.001, -0.005, 5.772], [5.781, 6.816, 5.798], [3.845, 9.49, 7.656], [0.004, 9.52, 7.686], [3.86, 4.112, 7.718], [7.688, 4.099, 7.74], [5.768, 2.74, 7.69], [1.926, 2.771, 7.715], [1.91, 8.127, 7.71], [5.792, 8.142, 7.762], [3.819, 10.925, 9.493], [0.016, 10.949, 9.546], [5.766, 1.349, 9.586], [3.875, 5.4, 9.707], [7.684, 5.394, 9.73], [1.927, 1.413, 9.638], [1.921, 6.73, 9.634], [5.781, 6.805, 9.751], [3.771, 9.489, 11.347], [0.032, 9.7, 11.467], [1.775, 8.161, 11.473], [5.76, 2.635, 11.553], [5.845, 8.352, 11.582], [3.895, 4.085, 11.677], [1.962, 2.728, 11.627], [7.682, 4.045, 11.742], [3.81, 0.261, 12.862], [5.791, 1.152, 13.552], [1.708, 7.252, 13.627], [2.069, 1.435, 13.79], [5.778, 7.897, 13.905], [7.385, 6.124, 13.971], [4.037, 5.763, 14.12], [0.317, 9.738, 14.342], [7.504, 3.134, 14.569], [4.092, 1.026, 16.063], [4.898, 4.183, 16.749], [2.899, 8.879, 16.695], [7.322, 0.853, 16.927], [3.77, 6.56, 18.894], [1.228, 10.088, 19.14], [6.407, 2.827, 19.311], [1.224, 4.687, 19.041], [3.777, 1.066, 19.301], [6.37, 8.277, 19.162], [5.125, 10.058, 21.581], [7.662, 6.456, 21.455], [2.441, 2.936, 21.536], [7.705, 0.952, 21.519], [2.534, 8.268, 21.403], [4.992, 4.783, 21.416], [1.265, 10.088, 23.874], [3.759, 6.581, 23.846], [6.396, 2.852, 23.728], [3.798, 1.068, 23.809], [6.476, 8.169, 24.008], [1.155, 4.8, 24.009]]}}], "notes_on_the_results": {"notes": ["in cells 1 and 2 the two interfaces together are rich in the semiconductor's anions, as the search could choose among a face's endings and add atoms; a real contact with fewer to draw on could have another barrier", "the search could add or remove atoms at the chemical potentials given, as if from a reservoir, and the interface energy includes what that gained; had the two crystals been their only source, with pure elements left over, the same cells would give 1.12 J/m², or less if those elements reacted in turn"]}, "run_times": ["structure search with the learned potential PET-MAD, 3 runs (102 to 148 atoms): 295 to 758 s each on 16 vCPUs (AMD EPYC, Intel Xeon).", "r²SCAN relaxation in our DFT code, 3 runs (102 to 148 atoms): 180 to 242 s each on 16 vCPUs (Intel Xeon).", "r²SCAN single point in our DFT code (133 atoms): 932 s on 16 vCPUs (AMD EPYC).", "r²SCAN single point in our DFT code (102 atoms): 117 s on 16 vCPUs (Intel Xeon).", "r²SCAN single point in our DFT code (148 atoms): 140 s on 60 vCPUs (AMD EPYC)."]}